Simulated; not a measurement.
{"formula": "RhPd2Pt8", "space_group": "C2/m", "property": "electric field gradients and quadrupole couplings", "method": {"name": "r²SCAN", "program": "our DFT code", "known_error": "These runs use our DFT code's usual PAW data, as the ground state did."}, "notes": ["The gradients are for atoms at rest. Vzz is the tensor's principal value of largest size. A coupling is the size of eQVzz/h, for the isotope's tabulated quadrupole moment Q (Stone, IAEA, INDC(NDS)-0833, 2021). A site's number counts its element's sites in the structure's order.", "Spin–orbit coupling is left out, which can move the gradients at and beside Pt. In our tests it moved some heavy elements' by next to nothing, and Bi's in Bi₂Se₃ by over half.", "The gradients are those of the magnetic state, whose order, uneven filling of the orbitals or slight distortion can give a site a gradient or an asymmetry that the structure's symmetry forbids. Where it makes a site's atoms differ, the largest is given. An NQR line leaves out the hyperfine field of that order, which would split it.", "The remaining notes are on the crystal's structure and ground state.", "The magnetic orders were compared without spin–orbit coupling, which is strong on Rh, and can change which is lowest.", "r²SCAN can give a metal moments that are too large, or that the real one lacks, and can choose the wrong order."], "caution": "Some of these results are doubtful; see the notes after them.", "values": {"sites": {"Rh": {"Vzz_1e21_V_per_m2": -1.08, "asymmetry": 0.56}, "Pd": {"Vzz_1e21_V_per_m2": -0.59, "asymmetry": 0.19, "isotope": "105Pd", "quadrupole_coupling_size_MHz": 9.4, "highest_NQR_line_MHz": 2.8}, "Pt1": {"Vzz_1e21_V_per_m2": -0.96, "asymmetry": 0.39, "Vzz_axis": "along its bonds to Pd and Pt"}, "Pt2": {"Vzz_1e21_V_per_m2": -1.09, "asymmetry": 0.06, "Vzz_axis": "along its bonds to Pd and Pt"}, "Pt3": {"Vzz_1e21_V_per_m2": -0.4, "asymmetry": 0.18, "Vzz_axis": "at 54° to its shortest bond (to Pt)"}, "Pt4": {"Vzz_1e21_V_per_m2": -0.97, "asymmetry": 0.14, "Vzz_axis": "along a (along its bonds to Pd and Pt)"}}}, "structure": {"cell": {"a": 14.179, "b": 3.914, "c": 6.209, "beta": 105.14}, "sites": [["Rh", "2a", 0, 0, 0], ["Pd", "4i", 0.2738, 0, 0.3657], ["Pt", "4i", 0.0901, 0, 0.448], ["Pt", "4i", 0.1812, 0, 0.9101], ["Pt", "4i", 0.365, 0, 0.8218], ["Pt", "4i", 0.4544, 0, 0.2723]], "relaxed_in": "r²SCAN", "starting_structure": "a calculated one from the Alexandria database"}, "ground_state": {"method": "r²SCAN", "program": "our DFT code", "energy_above_hull_meV_per_atom": 7, "magnetic_order": "ferromagnetic"}, "notes_on_the_results": {"notes": ["At Pt1, a coarser mesh of k-points changes the gradient by 13%.", "At Pt2, a coarser mesh of k-points changes the gradient by 7%.", "At Pt3, a coarser mesh of k-points changes the gradient by 16%.", "By Löwdin's projections in our DFT code, Pt1's d orbitals hold 8.94 electrons, and dxy + dx²−y² − (dxz + dyz)/2 − dz² is −0.03, with z along the axis of Vzz; Pt2's d orbitals hold 8.93 electrons, and dxy + dx²−y² − (dxz + dyz)/2 − dz² is −0.05, with z along the axis of Vzz; Pt4's d orbitals hold 8.91 electrons, and dxy + dx²−y² − (dxz + dyz)/2 − dz² is −0.02, with z along the axis of Vzz. These counts move charge from anions to cations, so they compare only between sites with like neighbours, and to about 0.03 electron. A positive imbalance makes Vzz more positive, but uneven p orbitals, which aren't counted, often outweigh it.", "The gradient at Pd, Pt1, Pt2, Pt3 and Pt4 is what is left of large parts that cancel. In our repeats of gradients over 0.3 × 10²¹ V/m² that passed our other checks, our DFT code's and VASP's sizes differed by over a quarter at 3 of 36 sites of Pd.", "At Rh and Pd, a coarser mesh of k-points may change the gradient by up to a quarter, or by 0.04 × 10²¹ V/m² where it is small.", "We haven't compared a gradient at Pt1, Pt2, Pt3 and Pt4 with measurement, so the known error doesn't cover it."]}, "run_times": {"this_property": ["Our DFT code, r²SCAN single point with electric field gradients (11 atoms, 1,250 k-points, spin-polarised): 3.4 min on 16 vCPUs (Intel Xeon).", "Our DFT code, r²SCAN single point with electric field gradients on a coarser k-mesh as a check (11 atoms, 600 k-points, spin-polarised): 2.8 min on 16 vCPUs (Intel Xeon).", "Our DFT code, r²SCAN single point (11 atoms, 600 k-points, spin-polarised): 94 s on 16 vCPUs (AMD EPYC).", "Together these used 2.1 vCPU-hours."]}}